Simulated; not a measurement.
{"step": "AlH(Cp)* → AlH* + (Cp)*", "abbreviations": {"Cp": "cyclopentadienyl, C5H5"}, "face": "Al₃Ti(110)", "about": "Part of a network of reactions for the thermal atomic layer deposition of Al3Ti on itself. The slab was cut from the crystal at rev-vdW-DF2's lattice (a = 3.833, c = 8.610 Å), and is 8.1 Å thick, with its lowest 57% of atoms held and Al outermost. In rev-vdW-DF2 it had the lowest surface energy of 23 endings of 9 low-index faces that aren't polar, each in its smallest cell, at chemical potentials midway between those of the film's equilibria with its two neighbouring solids. In rev-vdW-DF2's tests of this slab with Cl, CO and an adatom, a finer k-mesh than the energies' moved an energy of adsorption by up to 0.03 eV (1.9%), a wider cell (where the site was the same) by 0.007 eV (0.5%), and more held layers by 0.07 eV (4.5%), where the percentages are of those energies' mean size.", "method": "Plane-wave PAW DFT in our DFT code. rev-vdW-DF2 made the structures and vibrations, from starts that learned potentials proposed, and r²SCAN+rVV10, optB88-vdW and RPBE are single points on those structures. optB88-vdW is close kin to rev-vdW-DF2, so their agreement shows little, and RPBE has no dispersion, so it binds large fragments too weakly. A star marks what is adsorbed. Each fragment is alone in its cell on a clean face, where a film that grows is crowded and rough. Energies are electronic, with no zero-point energy unless they say so. The slab is Al66Ti18, with its lowest 48 atoms held, in a cell of 1.40 nm² by 25 Å, with a dipole correction. Its k-mesh is 2×2 shifted for structures and 3×3 shifted for energies, which are extrapolated from a Gaussian smearing of 0.2 eV. Each energy had a search for lower electronic states. rev-vdW-DF2's also tested for a magnet, and the other methods have spin only where it found one. Wavenumbers are with the slab held still, so by the reduced mass the stretch of a bond to one of its atoms is too low, by up to about half where that atom is much the lighter. Reactants and products are each at their lowest found, and apart, from runs that aren't among those timed here. Atoms count as bonded within 1.22 times the sum of their covalent radii plus 0.1 Å, and hollows of different stacking aren't told apart.", "search": "The learned potential PET-MAD began 32 scans, and refined the lowest, which it also tried at 24 other places. Another learned potential climbed from 32 copies of the lowest tops. DFT tried 3 of the lowest paths, and a lower one may exist. Moves between sites and conformers are taken to be faster than the step. One calculator jumped between all these structures, which is the likely cause of any warning on its trajectory's energy.", "known_errors": ["Against 15 barriers of small molecules on Ru, Rh, Ir and NiAl, derived from measurements (three are those of functionals that match molecular beams, one of them RPBE), the mean absolute error was 0.41 eV (46% of the mean size) in rev-vdW-DF2, 0.50 (55%) in r²SCAN+rVV10, 0.35 (39%) in optB88-vdW and 0.16 (18%) in RPBE. On average rev-vdW-DF2 put the 7 from the gas 0.56 eV (77%) too low, the 5 splittings on the surface 0.29 eV (31%) too low and the 3 recombinations 0.28 eV (22%) too high. In rev-vdW-DF2, 29 differences between them of over 0.2 eV (0.87 on average) were 58% off, and 86% had the right sign. So rev-vdW-DF2 missed our pass mark (0.2 eV and 25%, with differences under 50% off and 85% right in sign). RPBE met it. Trends between faces are barely tested. No measured case had a halogen, a precursor or a large ligand, or was on Mo or a silicide.", "In all 26 whole reactions that were checked against tabulated enthalpies (of metal halides, carbonyls and RuO₄), all four methods put the way from the gaseous precursor to the film too far uphill, by a mean 1.6 to 1.9 eV a molecule (47% to 57% of the mean size). Their spread doesn't show this error, and how it's shared among the steps is unknown.", "A random 162 steps were searched again on PET-MAD alone, about three times as hard and from another seed. In rev-vdW-DF2 its top was over 0.1 eV lower (about 14% of a typical barrier) in 24, and that much higher in 11. Only 10 of the lower ones were converged saddles that lead to the products, and those were at most 0.5 eV lower.", "As a test of the program alone, VASP made r²SCAN+rVV10 single points on the same structures for 1099 steps of smaller fragments without spin. Its barriers differed from our DFT code's by a mean 0.004 eV (0.6% of their mean size), and by at most 0.03."], "outcome": "The top is a saddle that was converged on DFT's forces, with a negative curvature along its mode. DFT relaxations from its two sides gave the structures before and after it. Those could stop at 0.05 eV/Å, so either may be a shelf and no true minimum.", "top_above_the_reactants_eV": {"rev-vdW-DF2": 0.62, "r²SCAN+rVV10": 0.65, "optB88-vdW": 0.6, "RPBE": 0.62, "range": "0.05 eV, 8% of their mean size (0.05 eV without RPBE)"}, "reaction_energy_eV": {"rev-vdW-DF2": 0.4, "r²SCAN+rVV10": 0.48, "optB88-vdW": 0.38, "RPBE": 0.4, "range": "0.10 eV, 24% of their mean size (0.10 eV without RPBE)", "signs": "agree"}, "rates": {"about": "By transition-state theory, at kT/h over the highest in free energy of the top and the two sides, with no tunnelling, diffusion or count of equivalent paths. Where two fragments meet, a constant is per site, and is to be multiplied by both coverages. The adsorbate's atoms vibrate harmonically on a rigid slab, with imaginary modes and those under 50 cm⁻¹ raised to that, which understates the entropy of what is loosely bound.", "°C": [200, 300, 400], "forward": {"rev-vdW-DF2_zero_point_change_to_the_top_eV": -0.03, "rev-vdW-DF2_prefactor_over_the_top_at_300_°C_per_s": "5.3e+12", "log10_rate_constant_per_s": {"rev-vdW-DF2": [6.3, 7.5, 8.3], "r²SCAN+rVV10": [6.0, 7.2, 8.1], "optB88-vdW": [6.5, 7.7, 8.5], "RPBE": [6.4, 7.5, 8.3], "range": [0.5, 0.5, 0.4], "range_without_RPBE": [0.5, 0.5, 0.4]}}, "backward": {"rev-vdW-DF2_zero_point_change_to_the_top_eV": 0.01, "rev-vdW-DF2_prefactor_over_the_top_at_300_°C_per_s": "1.2e+12", "log10_rate_constant_per_s": {"rev-vdW-DF2": [9.7, 10.1, 10.4], "r²SCAN+rVV10": [10.2, 10.5, 10.7], "optB88-vdW": [9.6, 10.0, 10.3], "RPBE": [9.7, 10.1, 10.4], "range": [0.6, 0.5, 0.4], "range_without_RPBE": [0.6, 0.5, 0.4]}}}, "in_rev-vdW-DF2": {"apart": {"AlH(Cp)*": "Al to 4 Al and 1 Ti; H to 1 Al", "AlH*": "Al to 4 Al and 1 Ti", "(Cp)*": "C to 1 Al (×2)"}, "along_the_path": {"before": {"eV_against_the_top_on_the_structures_mesh": -0.61, "parting_Al1–C4_Å": 2.49, "bonded": "Al to 4 Al and 1 Ti; H to 1 Al"}, "top": {"eV_against_the_top_on_the_structures_mesh": 0.0, "parting_Al1–C4_Å": 3.17, "bonded": "Al to 5 Al; C to 1 Al"}, "after": {"eV_against_the_top_on_the_structures_mesh": -0.25, "parting_Al1–C4_Å": 4.83, "bonded": "Al to 4 Al and 1 Ti; C to 1 Al (×2)"}}, "at_the_top": {"bonds_to_the_slab_Å": {"Al1–Al(s)": [2.52, 2.76, 2.77, 2.84, 2.84], "C8–Al(s)": [2.2]}, "own_bonds_Å": {"C2–C4": 1.43, "C4–C6": 1.41, "C6–C8": 1.44, "C2–C10": 1.39, "C8–C10": 1.44, "Al1–H12": 1.59}, "bader_charge_e": "not given, as its basins were doubtful", "work_function_eV": {"clean": 4.3, "with_it": 4.36}, "largest_move_of_a_slab_atom_Å": 0.31, "wavenumbers_cm-1": "56 60 66 76 121 172 190 241 262 353 476 572 584 732 737 760 811 819 845 878 982 995 1045 1054 1106 1236 1320 1354 1399 1442 1831 3085 3110 3115 3127 3139", "structure_Å": "Al1 0.00 0.00 1.11; C2 2.50 -0.97 3.08; H3 2.17 0.01 3.43; C4 1.65 -2.09 2.83; H5 0.59 -2.15 3.06; C6 2.44 -3.15 2.34; H7 2.12 -4.18 2.20; C8 3.81 -2.69 2.29; H9 4.66 -3.37 2.33; C10 3.81 -1.34 2.77; H11 4.69 -0.71 2.87; H12 -0.37 0.16 2.65; Al(s) -0.10 0.01 -1.41; Al(s) 1.28 -2.28 0.18; Al(s) -1.42 2.19 -0.01; Al(s) -1.40 -2.21 0.00; Al(s) 1.27 2.19 0.02; Al(s) 4.02 -2.18 0.16"}}, "doubts": ["Some of these results are doubtful; see the notes after them."], "notes_on_the_results": {"doubts": ["On a rigid slab the saddle has no imaginary mode, so its lowest one is left out of the rates."]}, "run_times": ["a search for a fragment's poses with the learned potential PET-MAD (96 atoms): 351 s on 16 vCPUs (AMD EPYC).", "a search for a step's saddles with the learned potential PET-MAD (96 atoms): 958 s on 16 vCPUs (AMD EPYC).", "rev-vdW-DF2 search for a saddle and its ends in our DFT code, with the learned potential PET-MAD choosing the steps, 2 runs (96 atoms): 564 to 1,769 s each on 16 vCPUs (AMD EPYC, Intel Xeon).", "rev-vdW-DF2 relaxation of a slab in our DFT code (84 atoms): 22 s on 16 vCPUs (AMD EPYC).", "rev-vdW-DF2 single point on a slab in our DFT code, with a search for lower electronic states, 3 runs (84 to 96 atoms): 16 to 228 s each on 16 vCPUs (AMD EPYC).", "r²SCAN+rVV10 single point on a slab in our DFT code, with a search for lower electronic states, 2 runs (84 to 96 atoms): 87 to 409 s each on 16 vCPUs (AMD EPYC, Intel Xeon).", "optB88-vdW single point on a slab in our DFT code, with a search for lower electronic states, 2 runs (84 to 96 atoms): 23 to 141 s each on 16 vCPUs (AMD EPYC, Intel Xeon).", "RPBE single point on a slab in our DFT code, with a search for lower electronic states, 2 runs (84 to 96 atoms): 21 to 30 s each on 16 vCPUs (AMD EPYC).", "searches for saddles and their ends with a learned potential, and not DFT (96 atoms): 39 s on one shared H100.", "rev-vdW-DF2 force constants of an adsorbate by finite differences in our DFT code, 2 runs (96 atoms): 388 to 582 s each on 16 vCPUs (AMD EPYC, Intel Xeon)."]}